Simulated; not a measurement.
{"property": "migration barrier of a dopant or an impurity", "host": "Ta", "host_structure": "bcc", "guest": "H", "defect": "interstitial H", "definition": "The highest point of the lowest path that was found on which the guest can travel without end in at least one direction, counted from the defect's lowest form (a form is a relaxed local minimum). As for diffusion in equilibrium, the path needn't pass through that form, though a guest that starts there has to get out of it first. The guest may take a host atom's site while that atom stays beside it (within 3.3 Å for the lowest form, unless the path has a lower one, and about 4.7 Å on the way). It leaves out the energy to form the defect, and any trapping at others.", "method": "Plane-wave PAW DFT in our DFT code, on the host's r²SCAN lattice, with the supercell fixed and all atoms free. Forms were relaxed from many starts and joined by climbing-image elastic bands, in r²SCAN at 420 eV, in 128 sites with 2×2×2 k-points. In all it took 15 relaxations and 11 bands in r²SCAN. r²SCAN's barrier is from single points on the deciding structures, at 520 eV with 4×4×4 k-points. It has no spin polarisation. There is no zero-point, thermal, spin–orbit or added dispersion term.", "known_errors": "r²SCAN missed 13 measured barriers of H, C, N and O in elemental metals by 0.18 eV on average (at worst 0.60 too high). No compound was checked. The search can miss a lower form or path. A second one, with other random starts and twice the effort, moved 3 of 97 barriers by over 0.1 eV. VASP, on the same structures, came within 0.02 eV of 18 r²SCAN barriers of closed-shell defects in hosts with a gap, on average, and 0.11 at worst.", "migration_barrier_eV": {"r2SCAN": 0.19}, "r2SCAN_barrier_is_for_travel": "in all three dimensions", "directions": {"about": "These are r²SCAN's as relaxed, and those by extent count from form A. Directions and planes are in the conventional cell, and stand for their equivalents, which together may span more dimensions than one path does. All but the lowest had a lighter search, and so are upper bounds.", "r2SCAN_barriers_by_extent_of_travel_eV": {"in all three dimensions": 0.19}}, "path": {"about": "Structures and energies here are r²SCAN's as relaxed, before the final single points, and energies count from form A. A letter stands for all of a form's copies by symmetry, and a hop may be taken either way. Up to five of the lowest forms are listed, with those on the path. Other atoms than those named may lie well off their sites.", "forms": {"A": {"r2SCAN_energy_eV": 0.0, "is": "H between the sites. Nearest to the guest are 4 Ta at 1.91 Å."}}, "hops": [{"hop": 1, "between": ["A", "A"], "largest_moves": "H by 1.2 Å", "r2SCAN_energies_along_it_eV": [0.0, 0.09, 0.19, 0.09, 0.0], "is_the_highest": true}], "a_sequence_of_hops_that_repeats": [1], "at_the_highest_saddle": "Nearest to the guest are 3 Ta at 1.85 to 1.89 Å."}, "r2SCAN_as_relaxed_by_sites_in_the_supercell_eV": {"128": 0.19}, "structures": {"about": "The cells are the host's r²SCAN ones. The atoms are those within 4.5 Å of the guest, in Å from it, as r²SCAN relaxed them. The saddle needn't lie beside the lowest form.", "space_group": "Im-3m (229)", "conventional_cell_ang": [[3.305, 0.0, 0.0], [0.0, 3.305, 0.0], [0.0, 0.0, 3.305]], "supercell_ang": [[0.0, 13.219, 0.0], [13.219, 0.0, 0.0], [0.0, 0.0, -13.219]], "lowest_form": ["H 0.00 0.00 0.00", "Ta 1.71 0.00 0.86", "Ta -1.71 0.00 0.86", "Ta 0.00 1.71 -0.86", "Ta 0.00 -1.71 -0.86", "Ta 0.00 1.66 2.50", "Ta 0.00 -1.66 2.50", "Ta 1.66 0.00 -2.50", "Ta -1.66 0.00 -2.50", "Ta 1.65 3.31 0.82", "Ta -1.65 3.31 0.82", "Ta 3.31 1.65 -0.83", "Ta 1.65 -3.31 0.82", "Ta 3.31 -1.65 -0.83", "Ta -1.65 -3.31 0.82", "Ta -3.31 1.65 -0.83", "Ta -3.31 -1.65 -0.83", "Ta 1.65 0.00 4.13", "Ta -1.66 0.00 4.13", "Ta 0.00 1.65 -4.14", "Ta 0.00 -1.66 -4.14", "Ta 3.31 1.66 2.49", "Ta 3.32 -1.66 2.49", "Ta -3.32 1.66 2.49", "Ta 1.66 3.32 -2.49", "Ta -3.32 -1.66 2.49", "Ta 1.66 -3.32 -2.49", "Ta -1.66 3.32 -2.49", "Ta -1.66 -3.32 -2.49"], "highest_saddle": ["H 0.00 0.00 0.00", "Ta 1.76 -0.40 0.40", "Ta -1.76 -0.39 0.39", "Ta 0.00 1.33 -1.33", "Ta 0.00 -2.03 -1.28", "Ta 0.00 1.28 2.03", "Ta 0.00 -2.04 2.04", "Ta 1.66 -0.37 -2.94", "Ta 1.66 2.94 0.37", "Ta -1.66 -0.37 -2.94", "Ta -1.66 2.94 0.37", "Ta 3.32 1.29 -1.29", "Ta -3.32 1.29 -1.29", "Ta 1.65 -3.67 0.37", "Ta 1.65 -0.37 3.67", "Ta -1.65 -3.67 0.37", "Ta -1.65 -0.37 3.67", "Ta 3.32 -2.03 -1.29", "Ta 3.32 1.29 2.03", "Ta -3.32 1.29 2.03", "Ta -3.32 -2.03 -1.29", "Ta 3.33 -2.04 2.04", "Ta -3.33 -2.04 2.04", "Ta 1.66 2.95 -2.95", "Ta -1.66 2.95 -2.95"]}, "warnings_in_any_run_including_those_set_aside": {"cutoff_below_recommended": "The cutoff of 420 eV is below the recommended 500 eV."}, "run_times": ["a stretch of the search, which is many r²SCAN relaxations and elastic bands, in our DFT code, 2 runs (129 atoms): 1,420 to 6,709 s each on 32 vCPUs (AMD EPYC).", "r²SCAN single point, at the higher cutoff and on the finer mesh, in our DFT code, 2 runs (129 atoms): 435 to 494 s each on 16 vCPUs (AMD EPYC)."]}